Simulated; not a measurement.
{"formula": "La2Ag2Au", "space_group": "Amm2", "property": "Mössbauer parameters", "of": {"nucleus": "197Au"}, "method": {"name": "r²SCAN", "program": "dft", "known_error": "Those of linear gold(I) were 11 to 38% too small, and those of square-planar gold(III) up to 1.9 mm/s off, most of all where the measured one is near zero."}, "notes": ["Spin–orbit coupling is left out, which can move the gradients at and beside Au. In our tests it moved some heavy elements' by next to nothing, and Bi's in Bi₂Se₃ by over half.", "Where the asymmetry is near 1, the signs and Vzz's axis say little.", "The line was fitted to shifts from −1.47 to +2.45 mm/s, so one outside that range may be further off."], "values": {"sites": {"Au": {"isomer_shift_mm_per_s": null, "quadrupole_splitting_mm_per_s": 3.04, "Vzz_1e21_V_per_m2": 25.7, "asymmetry": 0.85, "Vzz_axis": "along a"}}}, "structure": {"cell": {"a": 3.877, "b": 4.435, "c": 15.087}, "sites": [["La", "2a", 0, 0, 0], ["La", "2a", 0, 0, 0.245], ["Ag", "2b", 0.5, 0, 0.43], ["Ag", "2b", 0.5, 0, 0.6217], ["Au", "2b", 0.5, 0, 0.8173]], "relaxed_in": "r²SCAN", "starting_structure": "a calculated one from the Alexandria database"}, "ground_state": {"method": "r²SCAN", "program": "dft", "energy_above_hull_meV_per_atom": 65, "magnetic_order": "none"}, "notes_on_the_results": {"notes": ["The parameters are for atoms at rest. Velocities are for the γ ray of 77.3 keV. The splitting has the sign of eQVzz, for the ground level's tabulated quadrupole moment Q of +547 mb (Stone, IAEA, INDC(NDS)-0833, 2021).", "At Au the isomer shift comes out as +6.48 mm/s.", "By Löwdin's projections in the DFT code, Au's d orbitals hold 9.61 electrons, and dxy + dx²−y² − (dxz + dyz)/2 − dz² is −0.01, with z along the axis of Vzz. These counts move charge from anions to cations, so they compare only between sites with like neighbours, and to about 0.03 electron. A positive imbalance makes Vzz more positive, but uneven p orbitals, which aren't counted, often outweigh it.", "The isomer shift is against a source in Pt, from the density at the nucleus by a straight line that is fitted to the measured shifts of 12 sites. It misses those by nearly a fifth of their range, so the shift isn't given as a value."]}, "run_times": {"this_property": ["r²SCAN single point with electric field gradients (5 atoms, 3,072 k-points): 3.4 min on 4 vCPUs (Intel Xeon).", "r²SCAN single point with electric field gradients on a coarser k-mesh as a check (5 atoms, 1,500 k-points): 82 s on 4 vCPUs (Intel Xeon).", "r²SCAN single point (5 atoms, 672 k-points): 56 s on 4 vCPUs (AMD EPYC).", "Together these used 23 vCPU-minutes."]}}